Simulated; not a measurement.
{"formula": "NaFeAlH6", "space_group": "P312", "property": "band gap", "method": {"name": "HSE06, without phonons or spin–orbit coupling, but for the values that name the coupling", "program": "dft", "known_error": "In our tests on eight compounds of Cr, Fe, Co or Ni without moments, HSE06's gap was always wider than the measured one, by 0.5 to 2.3 eV, about as much as it lay above plain r²SCAN's."}, "notes": ["If this gap lies between the filled and the empty d levels of Fe, HSE06 may overstate it, since in pyrite it sets such levels over 1 eV farther apart than GW does (Zhang and Jiang, 2021, Front. Chem. 9, 747972).", "HSE06's band edges were sought on its k-mesh, at points where the ground state's bands lie at or near their edges, and where its own levels pointed to a narrower gap. So a place that symmetry doesn't fix is usually taken from those bands, and is only rough.", "Coordinates of k are in the reciprocal axes of the conventional cell."], "structure": {"cell": {"a": 4.269, "c": 5.063}, "sites": [["Na", "1a", 0, 0, 0], ["Fe", "1d", "1/3", "2/3", 0.5], ["Al", "1f", "2/3", "1/3", 0.5], ["H", "6l", 0.0395, 0.3831, 0.3057]], "relaxed_in": "r²SCAN", "starting_structure": "a calculated one from the Alexandria database"}, "values": {"band_gap_eV": 3.51, "gap_type": "direct", "valence_top_at": "near k = (0.33, 0.33, 0.44)", "conduction_bottom_at": "near k = (0.33, 0.33, 0.44)", "least_direct_gap_eV": 3.51, "band_gap_with_spin_orbit_eV": 3.46}, "ground_state": {"method": "r²SCAN", "program": "dft", "energy_above_hull_meV_per_atom": 0, "band_gap_eV": 1.71, "magnetic_order": "none"}, "notes_on_the_results": {"notes": ["The valence bands are as high at a point near k = (0.67, −0.33, 0.4), to within 0.01 eV.", "The gap with spin–orbit coupling is HSE06's, less the 0.05 eV that the coupling takes from the gap in r²SCAN on this structure."]}, "run_times": {"this_property": ["HSE06 single point with band energies (9 atoms, 135 k-points, bands at 6 k-points): 13 s on 16 vCPUs (AMD EPYC).", "r²SCAN+SOC single point with band energies (9 atoms, 150 k-points, with a search for the band edges over many further k-points): 7 s on 16 vCPUs (Intel Xeon).", "Together these used 5.3 vCPU-minutes.", "Of these, the runs added for a study of the band edges with spin–orbit coupling (methods run: r²SCAN+SOC) used 1.9 vCPU-minutes.", "A calculation may also rest on runs that weren't added for it."]}}